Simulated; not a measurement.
{"formula": "Ba2Pd5Ag5", "space_group": "Pmmm", "property": "optical response and colour of a metal", "method": {"name": "r²SCAN", "program": "dft", "known_error": "In our tests on 21 metals, its reflectance near 633 nm missed the measured one by 4 percentage points in the median, but by 19 to 28 in copper, TiN and AuAl₂, and in an earlier test by 38 in VN."}, "notes": ["The spectrum is that of independent particles, without local fields or spin–orbit coupling. The free electrons' damping isn't calculated, but taken as 0.1 eV. The transitions between bands are smeared by 0.1 eV, and their lifetimes, which would smooth peaks and dips, are left out.", "A reflectance is a flat surface's at normal incidence, and the colour is that of its mirror reflection in daylight. They and ε are means over polarisations. The film is free-standing and has that mean ε, and the sunlight is AM1.5G. The sphere is far smaller than the wavelength, and a value for a range is a mean over photon energy.", "r²SCAN puts the filled d bands of Ag too high, so any transitions from them begin too low, in a true metal by some tenths of an eV.", "The lowest plasmon is taken as the first energy at which ε₁ rises through zero with an ε₂ under 2, or under 5 if that zero is sharp. The strongest peak of energy loss can lie far higher."], "structure": {"cell": {"a": 4.43, "b": 5.708, "c": 9.849}, "sites": [["Ba", "1a", 0, 0, 0], ["Ba", "1g", 0, 0.5, 0.5], ["Pd", "1d", 0.5, 0, 0.5], ["Pd", "4v", 0.5, 0.2484, 0.2501], ["Ag", "1f", 0.5, 0.5, 0], ["Ag", "2q", 0, 0, 0.3334], ["Ag", "2r", 0, 0.5, 0.173]], "relaxed_in": "r²SCAN", "starting_structure": "a calculated one from the Alexandria database"}, "values": {"unscreened_plasma_energy_of_free_electrons_eV": 3.9, "least_unscreened_plasma_energy_over_polarisations_eV": 3.35, "polarisation_of_plasmon_and_onset": "along a", "lowest_plasmon_eV": 6.9, "interband_onset_eV": null, "reflectance_percent": {"450 nm": 52, "550 nm": 54, "633 nm": 57, "650 nm": 57}, "permittivity_at_633_nm": {"ε1": -0.44, "ε2": 23}, "interband_ε2": {"0.5 eV": 9.0, "0.75 eV": 14, "1 eV": 14, "1.25 eV": 17, "1.5 eV": 22, "2 eV": 22, "3 eV": 9.8, "5 eV": 4.8}, "plasmonic_quality_−ε1/ε2_at_633_nm": 0.02, "colour_CIELAB": {"L*": 79, "a*": 2, "b*": 2, "C*": 3}, "sunlight_absorbed_by_an_opaque_piece_percent": 47, "daylight_through_a_10_nm_film_percent": 25, "width_of_hyperbolic_range_eV": 0.0, "absorption_of_a_small_sphere_in_water_um2_per_um3": {"400 to 700 nm": 19, "700 to 1350 nm": 4.6}, "mean_interband_ε2_from_800_to_2500_nm": 15}, "ground_state": {"method": "r²SCAN", "program": "dft", "energy_above_hull_meV_per_atom": 2, "magnetic_order": "none"}, "notes_on_the_results": {"notes": ["The free electrons' plasma energy is 3.90 eV (4.8 along a, 3.4 along b and 3.4 along c). The plasmon is given for light polarised along a, where the crystal conducts best. With the transitions between bands, the lowest plasmon lies at 6.90 eV, where that polarisation's ε₁ rises through zero and ε₂, with the free electrons' part, is 1.9. By axis, the lowest plasmons are: 6.90 eV along a, none under 8 eV (a zero at 0.82 eV is too damped) along b and none under 8 eV (a zero at 0.81 eV is too damped) along c.", "Up to 8 eV, the mean ε₂ of the transitions between bands has a local peak of 23 at 1.8 eV. For light polarised along a, the ε₂ of the transitions between bands is already over 1 at 0.3 eV, the lowest energy that is looked at, so no onset is given. A clear window, in which it stays under 1 just above the plasmon, is looked for only where the plasmon lies under 5 eV.", "At 633 nm, by axis, ε is −4.7 + 17i along a, 0.28 + 25i along b and 3.1 + 26i along c.", "The absorption of a small sphere of it in water has no strong, clear peak between 0.5 and 5 eV, but rises to 79 μm² per μm³ by 5 eV. The sphere's plasmon needs ε₁ near −3.5 and a small ε₂.", "From 0.81 eV to 2.03 eV, ε₁ is negative for one polarisation and positive for another, and that is the widest of several such stretches. But to count as hyperbolic it has to be larger in size than ε₂ in both, and no such range is 0.05 eV wide. Within that stretch it comes nearest at 1.08 eV, where ε is −8.3 + 27i along a, 15 + 8.3i along b and 12 + 8.8i along c."]}, "run_times": {"this_property": ["r²SCAN single point with independent-particle optics (12 atoms, 252 k-points, 126-point k-mesh for the optics, 211 bands, k·p interpolation between the k-points): 3.1 min on 4 vCPUs (AMD EPYC)."]}}